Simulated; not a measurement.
{"formula": "C8H15F6N2P", "space_group": "P2_1/m", "property": "spin–orbit splittings at the band edges", "method": {"name": "r²SCAN with spin–orbit coupling", "program": "dft", "known_error": "In our tests on 11 semiconductors with no atom heavier than tellurium, r²SCAN's split-off energies were typically 5% under the measured ones (in Carrier and Wei, arXiv:cond-mat/0403409), while its gaps are usually too narrow, and its spin splittings have had only one test against measurement (Sakano et al., arXiv:1205.3005)."}, "notes": ["The bands, and so the gap, were made self-consistent with spin–orbit coupling, with no atom moved.", "The crystal has an inversion, which with time reversal keeps every level twofold, so no band's spins are split.", "Coordinates of k are in the reciprocal axes of the conventional cell.", "The remaining notes are on the crystal's structure and ground state.", "In a crystal of molecules, the gap in r²SCAN+rVV10 was typically 35 to 45% narrower than by G₀W₀ in our tests."], "structure": {"cell": {"a": 7.916, "b": 8.273, "c": 8.987, "beta": 104.5}, "sites": [["C", "2e", -0.0022, 0.25, 0.3479], ["C", "2e", 0.188, 0.25, 0.4378], ["C", "2e", 0.2406, 0.25, 0.1725], ["C", "2e", 0.3674, 0.25, 0.9474], ["C", "2e", 0.478, 0.25, 0.3623], ["C", "2e", 0.5276, 0.25, 0.228], ["C", "4f", 0.2308, 0.0987, 0.5368], ["H", "2e", 0.1068, 0.25, 0.1073], ["H", "2e", 0.2308, 0.25, 0.8855], ["H", "2e", 0.5553, 0.25, 0.4794], ["H", "2e", 0.6541, 0.25, 0.204], ["H", "2e", 0.9176, 0.25, 0.43], ["H", "4f", 0.0335, 0.6425, 0.7243], ["H", "4f", 0.1488, 0.0975, 0.6181], ["H", "4f", 0.2046, -0.0099, 0.4665], ["H", "4f", 0.3671, 0.098, 0.6022], ["H", "4f", 0.4326, 0.1431, 0.9181], ["P", "2e", 0.8084, 0.25, 0.8229], ["N", "2e", 0.2985, 0.25, 0.3252], ["N", "2e", 0.3772, 0.25, 0.1114], ["F", "2e", 0.8333, 0.25, 0.6489], ["F", "2e", 0.7841, 0.25, -0.0038], ["F", "4f", 0.0435, 0.6118, 0.1307], ["F", "4f", 0.34, 0.6118, 0.2258]], "relaxed_in": "r²SCAN+rVV10", "starting_structure": "a measured one from the Crystallography Open Database"}, "values": {"r²SCAN_gap_without_the_coupling_eV": 5.46, "r²SCAN_gap_with_the_coupling_eV": 5.46, "valence_top_at": "zone-boundary point k = (0, 0, 0.5)", "conduction_bottom_at": "zone-boundary point k = (0, 0, 0.5)", "valence_spin_splitting_meV": 0, "valence_spin_splitting_coefficient_α_eV_Å": 0, "conduction_spin_splitting_meV": 0, "conduction_spin_splitting_coefficient_α_eV_Å": 0}, "ground_state": {"method": "r²SCAN+rVV10", "program": "dft", "energy_above_hull_meV_per_atom": 101, "magnetic_order": "none"}, "notes_on_the_results": {"notes": ["Without the coupling, neither edge is a threefold level that lies clear of the other bands, so no split-off energy is given.", "The remaining notes are on the crystal's structure and ground state.", "Its volume ends 7% smaller than in the measured structure from which it began. The calculation leaves out thermal and zero-point expansion."]}, "run_times": {"this_property": ["r²SCAN single point, 2 runs (64 atoms): 5 s (3×3×3 k-mesh) and 11 s (72 k-points) on 16 vCPUs (AMD EPYC).", "r²SCAN single point with band energies, 3 runs (64 atoms, 3×3×3 k-mesh): from 7 s (bands at 15 k-points) to 13 s (bands at 57 k-points) on 16 vCPUs (AMD EPYC), summing to 29 s.", "r²SCAN+SOC single point with band energies (64 atoms, 3×3×3 k-mesh, with a search for the band edges over many further k-points): 21 s on 16 vCPUs (AMD EPYC).", "Together these used 18 vCPU-minutes."]}}